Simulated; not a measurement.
{"formula": "Zn5Te4S", "space_group": "Imm2", "property": "self-trapping of a carrier as a small polaron", "of": {"carrier": "hole"}, "method": {"name": "r²SCAN+rVV10 supercell at one k-point, searched from several distortions in PBEsol, with the carrier's self-interaction avoided by taking its energy from an orbital of the distorted, neutral cell and its forces from a run with a twentieth of it", "program": "VASP 6.6.1, with our DFT code for the permittivities", "known_error": "In 34 cases in oxides and halides, of which only three were free holes, it agreed with measurement on whether a carrier traps itself."}, "notes": ["Only a few of the crystal's bonds and sites were distorted, so a trap elsewhere isn't ruled out.", "The values leave out spin–orbit coupling.", "The remaining notes are on the crystal's structure and ground state.", "The gap in r²SCAN+rVV10 is typically 20 to 30% too narrow, by our tests.", "With spin–orbit coupling a gap in r²SCAN+rVV10 is usually too narrow, so it needn't be nearer the real one than the gap without."], "structure": {"cell": {"a": 4.204, "b": 21.059, "c": 5.909}, "sites": [["Zn", "2a", 0, 0, 0], ["Zn", "4d", 0, 0.2007, 0.0522], ["Zn", "4d", 0, 0.4113, 0.0535], ["Te", "4d", 0, 0.0953, 0.2894], ["Te", "4d", 0, 0.3048, 0.2916], ["S", "2b", 0, 0.5, 0.2928]], "relaxed_in": "r²SCAN+rVV10", "starting_structure": "a calculated one, made by putting other elements into a structure from the Materials Project or the Crystallography Open Database and relaxing it with the learned potential PET-OMat"}, "values": {"trapping_energy_eV": 0.0}, "ground_state": {"method": "r²SCAN+rVV10", "program": "our DFT code", "energy_above_hull_meV_per_atom": 30, "magnetic_order": "none"}, "notes_on_the_results": {"notes": ["The supercell has 50 atoms, and its images lie 10.3 Å apart. In that cell, at one mean-value k-point, away from Γ, VASP relaxed six starting distortions with PBEsol, in which none bound the hole, and then the likeliest of them with r²SCAN+rVV10. In r²SCAN+rVV10, at that k-point, the undistorted cell's highest filled orbital is 76% on Te and 22% on Zn, counting only what lies within spheres about the atoms.", "No self-trapped hole was found. From the likeliest starting structure it spread too far to count as localised in both functionals, even when the forces that it exerts on the atoms were artificially increased. So the trapping energy is given as 0. A large polaron, wider than the cell, isn't ruled out.", "A starting distortion around a single atom was calculated for Te, Zn and S. A lower state may have been missed, since the starting structures covered one of the three sites of Zn. The valence-band top is mixed with Zn's 3d levels, which r²SCAN+rVV10 puts too high. That favours a free hole, so a hole that would trap itself may have been missed."]}, "run_times": {"this_property": ["Our DFT code, r²SCAN single point, 2 runs (10 atoms): 11 s (40 k-points) and 23 s (200 k-points) on 4 vCPUs (AMD EPYC).", "Our DFT code, r²SCAN single point with band energies, 2 runs (10 atoms, 40 k-points): 10 s (bands at 8 k-points) and 23 s (bands at 60 k-points) on 4 vCPUs (AMD EPYC).", "Our DFT code, r²SCAN DFPT Γ-point phonons, permittivity and Born charges with their ground state (10 atoms, 64 k-points, 432-point k-mesh for the density and further k-points of its own for the field's response): 7.2 min on 4 vCPUs (Intel Xeon Platinum 8488C)."]}}